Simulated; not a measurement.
{"series": "Loss of NMe2 from In(NMe2)ₙ(NH2)₃₋ₙ as a radical, in the gas", "what_changes": "the number of NMe2 ligands, n", "about": "These values are gathered from the members' own records, and the series may have further members that aren't given here. A pair of members is compared in the methods that have both. The methods disagree on it if two put it in opposite orders, each by more than any stated margin, and it's otherwise too close to tell if one is within that margin. Signs are counted likewise. A percentage is null where the mean size is within the margin. Agreement between methods doesn't show that they're right.", "quantities": [{"quantity": "the reaction's enthalpy at 298 K, in kJ/mol", "methods_and_checks": ["Single points, in Gaussian bases, on PBE0-D3(BJ) structures, with shared vibrational and spin–orbit terms. CCSD(T) is in a triple-zeta basis, with MP2's correction to quadruple zeta. A member may never have been made. The check that follows covers only the members that are marked as within it. On 36 measured main-group bond enthalpies (nearly all to H, halogens or alkyls, and none of them to Ga or In), ωB97M-V is off by a mean of 10 kJ/mol (3.1%), and passes the marks that were set beforehand."], "members": [{"member": "In(NH2)2(NMe2)", "ωB97M-V": 239.0, "PBE0-D3(BJ)": 221.1, "r²SCAN-D4": 204.1, "ωB97M(2)": 245.8, "CCSD(T)": 244.9}, {"member": "In(NH2)(NMe2)2", "ωB97M-V": 236.0, "PBE0-D3(BJ)": 213.6, "r²SCAN-D4": 191.3, "ωB97M(2)": 242.1, "CCSD(T)": 239.7}, {"member": "In(NMe2)3", "note": "The DFT code warned of In(NMe2)2 in CCSD(T) (large singles), so that method's value is less sure.", "ωB97M-V": 232.4, "PBE0-D3(BJ)": 206.3, "r²SCAN-D4": 180.1, "ωB97M(2)": 237.4, "CCSD(T)": 234.0}], "agreement": {"margin": 4.0, "all methods": {"on_each_member's_sign": {"agree": 3, "disagree": 0}, "on_each_pair's_order": {"agree": 1, "disagree": 0, "too_close_to_tell": 2}}, "PBE0-D3(BJ) against ωB97M-V": {"on_each_member's_sign": {"agree": 3, "disagree": 0}, "on_each_pair's_order": {"agree": 1, "disagree": 0, "too_close_to_tell": 2}, "mean_difference": -22.1, "mean_absolute_difference_as_percent_of_the_mean_size": 9.4, "mean_absolute_difference_in_changes_between_members_as_percent_of_their_mean_size": 124.2}, "r²SCAN-D4 against ωB97M-V": {"on_each_member's_sign": {"agree": 3, "disagree": 0}, "on_each_pair's_order": {"agree": 1, "disagree": 0, "too_close_to_tell": 2}, "mean_difference": -44.0, "mean_absolute_difference_as_percent_of_the_mean_size": 18.6, "mean_absolute_difference_in_changes_between_members_as_percent_of_their_mean_size": 263.6}, "ωB97M(2) against ωB97M-V": {"on_each_member's_sign": {"agree": 3, "disagree": 0}, "on_each_pair's_order": {"agree": 1, "disagree": 0, "too_close_to_tell": 2}, "mean_difference": 5.97, "mean_absolute_difference_as_percent_of_the_mean_size": 2.5, "mean_absolute_difference_in_changes_between_members_as_percent_of_their_mean_size": 27.3}, "CCSD(T) against ωB97M-V": {"on_each_member's_sign": {"agree": 3, "disagree": 0}, "on_each_pair's_order": {"agree": 1, "disagree": 0, "too_close_to_tell": 2}, "mean_difference": 3.73, "mean_absolute_difference_as_percent_of_the_mean_size": 1.6, "mean_absolute_difference_in_changes_between_members_as_percent_of_their_mean_size": 65.2}}}, {"quantity": "the length of the bond that breaks, in Å", "methods_and_checks": ["Relaxed in PBE0-D3(BJ), in the DFT code. On 33 measured gas-phase bond lengths, PBE0-D3(BJ) is off by a mean of 0.009 Å (0.5%), and passes the marks that were set beforehand."], "members": [{"member": "In(NH2)2(NMe2)", "PBE0-D3(BJ)": 2.014}, {"member": "In(NH2)(NMe2)2", "PBE0-D3(BJ)": 2.014}, {"member": "In(NMe2)3", "PBE0-D3(BJ)": 2.021}]}]}